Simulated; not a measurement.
{"formula": "Hf6VSb2", "space_group": "P-62m", "property": "relaxed structure and formation energy", "method": {"name": "r²SCAN", "program": "our DFT code", "known_error": "On magnetic metals in our tests, it missed measured formation enthalpies by 0.08 eV per atom and volumes by 2% on average. Its competing phases and elements may have used any of our builds. Put on one zero, their energies agreed within 0.13 meV per atom in nine of ten, but about one magnetic run in fifty ended in another state."}, "notes": ["A learned potential took the relaxation's first steps, and DFT finished it. No distortion of lower symmetry was looked for, except any that an order of spins or orbitals brings, so the crystal may be unstable against one.", "The values with spin–orbit coupling rest on a further run, with no atom moved and the spins started along c. All the others leave it out.", "The hull is built from a list of measured and predicted phases of these elements, in the same method. Most of those were relaxed by a learned potential and then loosely by DFT, which in a few left the potential's cell as it was.", "In our tests the cohesive energies of 22 transition metals missed by 0.4 eV per atom on average, and a compound carries its elements' errors in proportion.", "The states at the Fermi level are averaged over about 0.1 eV.", "A label such as Hf1 counts that element's sites, in the structure's order.", "The formation energy is relative to hcp Hf, bcc V and rhombohedral Sb.", "Our list of phases has no other structure of this formula, so none was compared.", "r²SCAN can give a metal moments that are too large, or that the real one lacks, and can choose the wrong order."], "values": {"formation_energy_eV_per_atom": -0.373, "energy_above_hull_meV_per_atom": 17, "cohesive_energy_eV_per_atom": 5.7, "band_gap_eV": 0.0, "states_at_fermi_level_per_eV_per_atom": 0.57, "unenhanced_sommerfeld_coefficient_mJ_per_K2_per_mol_of_atoms": 1.33, "density_g_per_cm3": 11.92, "volume_Å3_per_atom": 21.13, "magnetic_order": "ferromagnetic", "kind_of_order_is_decided_in_this_method": true, "net_moment_μB_per_formula_unit": 1.02, "formation_energy_with_spin_orbit_eV_per_atom": -0.376, "band_gap_with_spin_orbit_eV": 0.0, "states_at_fermi_level_with_spin_orbit_per_eV_per_atom": 0.63, "dimensions_of_bonding": 3, "is_polar": false, "nearest_neighbours_Å": {"Hf–V": 2.63, "Hf–Sb": 2.97}, "neighbours": {"Hf1": "4 Sb at 3.01 Å, 1 V at 3.02 Å and 8 Hf (4 at 3.23, 2 at 3.36 and 2 at 3.73 Å)", "Hf2": "2 V at 2.63 Å (90° apart), 2 Sb at 2.97 Å and 10 Hf at 3.22 to 3.73 Å", "V": "9 Hf (6 at 2.63 and 3 at 3.02 Å) [tricapped trigonal prism]", "Sb": "9 Hf (3 at 2.97 and 6 at 3.01 Å)"}, "shortest_distances_of_other_pairs_Å": {"V–V": 3.73, "Sb–Sb": 3.73}, "lowest_mixture_of_other_formulas": [{"formula": "Hf3Sb", "space_group": "I-4", "share_of_atoms": 0.889, "formation_energy_eV_per_atom": -0.439, "structure_is_from": "the Materials Project"}, {"formula": "V", "share_of_atoms": 0.111}], "energy_above_that_mixture_meV_per_atom": 17}, "structure": {"cell": {"a": 7.671, "c": 3.732}, "sites": [["Hf", "3f", 0.3936, 0, 0], ["Hf", "3g", 0.7576, 0, 0.5], ["V", "1a", 0, 0, 0], ["Sb", "2d", "1/3", "2/3", 0.5]], "relaxed_in": "r²SCAN", "before_relaxation": {"source": "a calculated one from the Open Quantum Materials Database", "space_group": "P-62m", "cell": {"a": 7.714, "c": 3.703}, "sites": [["Hf", "3f", 0.3916, 0, 0], ["Hf", "3g", 0.757, 0, 0.5], ["V", "1a", 0, 0, 0], ["Sb", "2d", "1/3", "2/3", 0.5]]}}, "repeats": [{"of": "relaxation and ground state", "report": ["VASP relaxed Hf₆VSb₂ again in r²SCAN, from our DFT code's structure but with its own starting spins, with VASP's own PAW files and energies of the elements. Our DFT code's values are in brackets.", "It has space group P-62m, with a = 7.660 Å (7.671 Å), c = 3.730 Å (3.732 Å), and no atom shifted by more than 0.004 Å within the cell.", "Formation energy: −0.376 eV per atom (−0.373).", "Volume: 21.06 Å³ per atom (21.13).", "Gap: 0.00 eV (0.00).", "Net moment: 1.00 μB per formula unit (1.02).", "Largest site moment: 0.70 μB (0.72).", "Magnetism: undecided, since the lowest states are too close to rank with confidence. One has opposed spins and no net moment, and the results here are for another, which is ferromagnetic, with a net moment of 1.00 μB per formula unit (μ₀M = 0.062 T). The moments within atomic spheres, whose radii are about 0.4 of each atom's shortest bond and so grow with it, are Hf2 0.03, V 0.70 μB. DFT often gives a metal weak moments that the real one lacks, so these may not be real.", "This is the lowest state found from seven collinear starts. On the structure relaxed from parallel spins, rougher runs with fewer k-points give the states these energies in meV per V, by the share of V–V pairs that are opposed: none at 3.73 Å and 2/3 at 7.66 Å, −2.3; parallel, 0; half at 3.73 Å and none at 7.66 Å, +2.7; all at 3.73 Å and 2/3 at 7.66 Å, +6.3. With each relaxed and with the full k-points, the best other state lies 3.7 meV per V higher. The list leaves out further states, from +6.9 up."], "run_times": {"this_calculation": ["The learned potential PET-OMat, finite-difference Hessian to precondition DFT's relaxation, 2 runs: 8 s (9 atoms) and 12 s (18 atoms) on 4 vCPUs (AMD EPYC)."]}}], "run_times": {"relaxation_and_ground_state": ["The learned potential PET-OMat, first guess at the structure, which DFT may not use (9 atoms): 11 s on 4 vCPUs (AMD EPYC).", "Our DFT code, r²SCAN single point, 8 runs: from 10 s (9 atoms, 54 k-points, spin-polarised) to 1.7 min (9 atoms, 637 k-points, spin-polarised) on 4 vCPUs (AMD EPYC), summing to 5.4 min.", "Our DFT code, r²SCAN single point, 8 runs (spin-polarised): from 59 s (18 atoms, 180 k-points, light settings) to 6.1 min (36 atoms, 144 k-points, light settings) on 16 vCPUs, summing to 21 min.", "Our DFT code, r²SCAN relaxation, 2 runs (spin-polarised, 5 steps): 26 s (9 atoms, 250 k-points) and 3.5 min (36 atoms, 75 k-points) on 16 vCPUs.", "Our DFT code, r²SCAN single point with band energies (9 atoms, 768 k-points, bands at 132 k-points, spin-polarised): 48 s on 16 vCPUs (AMD EPYC).", "Our DFT code, r²SCAN single point with density of states (9 atoms, 128 k-points, 1,024-point k-mesh for the density of states, spin-polarised): 21 s on 16 vCPUs (AMD EPYC).", "Our DFT code, r²SCAN+SOC single point with density of states (9 atoms, 128 k-points, 1,024-point k-mesh for the density of states): 56 s on 16 vCPUs (AMD EPYC).", "Together these used 7.7 vCPU-hours."]}}